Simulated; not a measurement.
{"formula": "Sr4N2ICl", "space_group": "R-3m", "property": "Bader charges", "method": {"name": "r²SCAN+rVV10, with Bader's analysis of the density", "program": "our DFT code", "known_error": "In our tests on over 100 crystals, our DFT code's and VASP's mean charges of an element differed by 0.01 e in the median, and by about 0.3 e at most, in perchlorates, where our DFT code's match a calculation with all the electrons."}, "notes": ["A Bader charge is not an oxidation state: in a salt it's usually smaller, and in an alloy it also counts how the atoms share the space.", "Our own script averages the atoms' charges, and gives any maximum of the density on a bond between two like atoms of a non-metal or metalloid to those atoms.", "The values leave out spin–orbit coupling.", "The remaining notes are on the crystal's structure and ground state.", "The gap in r²SCAN+rVV10 is typically 20 to 30% too narrow, by our tests."], "structure": {"cell": {"a": 3.935, "c": 44.026}, "sites": [["Sr", "6c", 0, 0, 0.1182], ["Sr", "6c", 0, 0, 0.3914], ["N", "6c", 0, 0, 0.2451], ["I", "3a", 0, 0, 0], ["Cl", "3b", 0, 0, 0.5]], "relaxed_in": "r²SCAN+rVV10", "starting_structure": "a calculated one, made by putting other elements into a structure from the Materials Project or the Crystallography Open Database and relaxing it with the learned potential PET-OMat"}, "values": {"mean_charges_e": {"Sr": 1.43, "N": -2.01, "I": -0.81, "Cl": -0.87}, "mean_basin_volumes_Å3": {"Sr": 19.1, "N": 23.1, "I": 42.5, "Cl": 31.7}}, "ground_state": {"method": "r²SCAN+rVV10", "program": "our DFT code", "energy_above_hull_meV_per_atom": 4, "magnetic_order": "none"}, "run_times": {"this_property": ["Our DFT code, r²SCAN+rVV10 single point with Bader charges (8 atoms, 200 k-points): 21 s on 4 vCPUs (Intel Xeon)."]}}